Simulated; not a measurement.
{"formula": "Co2Rh5Pt5", "space_group": "C2/m", "property": "plasma frequency and Fermi velocity", "method": {"name": "r²SCAN", "program": "The DFT code and BoltzTraP2 26.3.1", "known_error": "In our tests on 28 metals, its plasma frequencies missed the measured ones by 13% in the median and were mostly too high, most of all in the magnets Fe and FeSn, at 1.7 and 2.6 times the measured."}, "notes": ["BoltzTraP2 interpolated the bands from 15062 irreducible k-points. The sums over the Fermi surface are at 300 K, without spin–orbit coupling. The plasma frequency is Drude's, unscreened. All electrons are taken to have one mean free path λ, which isn't calculated. Correlations that make electrons heavier are left out.", "These are the figures of the magnetic order that is given, and can change much with that order.", "The remaining notes are on the crystal's structure and ground state.", "r²SCAN puts the magnetic metals Cr, Fe and Co too low in energy beside many of their compounds, so one that has been made can seem unstable, most of all where that element is among its competing phases.", "r²SCAN can give a metal moments that are too large, or that the real one lacks, and can choose the wrong order."], "values": {"plasma_frequency_eV": 4.75, "rms_fermi_velocity_1e5_m_per_s": 3.37, "resistivity_times_mean_free_path_1e-16_ohm_m2": 8.51, "lowest_plasma_frequency_eV": 4.35, "highest_plasma_frequency_eV": 5.12, "resistivity_times_mean_free_path_along_best_axis_1e-16_ohm_m2": 7.72, "resistivity_times_mean_free_path_along_worst_axis_1e-16_ohm_m2": 9.72, "spin_polarisation_of_current_percent": 0}, "structure": {"cell": {"a": 11.429, "b": 3.841, "c": 8.592, "beta": 116.05}, "sites": [["Co", "4i", 0.0843, 0, 0.7507], ["Rh", "2a", 0, 0, 0], ["Rh", "4i", 0.1675, 0, 0.5029], ["Rh", "4i", 0.2565, 0, 0.255], ["Pt", "2d", 0, 0.5, 0.5], ["Pt", "4i", 0.3324, 0, -0.0015], ["Pt", "4i", 0.4194, 0, 0.7485]], "relaxed_in": "r²SCAN", "starting_structure": "a calculated one from the Alexandria database"}, "ground_state": {"method": "r²SCAN", "program": "dft", "energy_above_hull_meV_per_atom": 25, "magnetic_order": "ferromagnetic"}, "notes_on_the_results": {"notes": ["The plasma frequency is 5.12 eV at 11° from a, 4.76 along b and 4.35 at 11° from the normal to the ab plane, with a root mean square of 4.75.", "The resistivity times λ is 7.72 × 10⁻¹⁶ Ω m² at 12° from a, 8.32 along b and 9.72 at 12° from the normal to the ab plane, with a harmonic mean of 8.51.", "The mean plasma frequency is 3.37 eV for the majority spin and 3.35 eV for the minority spin, which add in squares. In these sums the two spins have 0.49 and 0.58 states per eV and atom, with root-mean-square velocities of 3.52 and 3.24 × 10⁵ m/s. With one relaxation time, the current's spin polarisation is 0%."]}, "run_times": {"this_property": ["r²SCAN single point with band energies, 84 runs (12 atoms, 525 k-points, spin-polarised): from 46 s (bands at 327 k-points) to 3.9 min (bands at 334 k-points) on 16 vCPUs, summing to 95 min.", "BoltzTraP2, band interpolation and Boltzmann transport, 4 runs (12 atoms): from 8 s (22 bands, 134 irreducible k-points) to 51 s (24 bands, 2,378 irreducible k-points) on 4 vCPUs (AMD EPYC), summing to 83 s.", "BoltzTraP2, band interpolation and Boltzmann transport, 2 runs (12 atoms): 2.5 min (24 bands, 6,860 irreducible k-points) and 14 min (25 bands, 15,062 irreducible k-points) on 32 vCPUs (Intel Xeon).", "Together these used 34 vCPU-hours."]}}